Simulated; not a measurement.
{"step": "Ni(tmeda)Cl* + AlH(CH3)2Cl* → NiH(tmeda)Cl* + Al(CH3)2Cl*", "abbreviations": {"tmeda": "tetramethylethylenediamine, C6H16N2"}, "face": "NiAl(100)", "about": "Part of a network of reactions for the thermal atomic layer deposition of NiAl on itself. The slab was cut from the crystal at rev-vdW-DF2's lattice (a = 2.881 Å), and is 8.6 Å thick, with its lowest 57% of atoms held and Al outermost. In rev-vdW-DF2 its surface energy is 26% above that of the lowest face that was tried, (110), at chemical potentials midway between those of the film's equilibria with its two neighbouring solids. In rev-vdW-DF2's tests of this slab with Cl, CO and an adatom, a finer k-mesh than the energies' moved an energy of adsorption by up to 0.02 eV (1.4%), a wider cell (where the site was the same) by 0.007 eV (0.4%), and more held layers by 0.03 eV (1.9%), where the percentages are of those energies' mean size.", "method": "Plane-wave PAW DFT in our DFT code. rev-vdW-DF2 made the structures and vibrations, from starts that learned potentials proposed, and r²SCAN+rVV10, optB88-vdW and RPBE are single points on those structures. optB88-vdW is close kin to rev-vdW-DF2, so their agreement shows little, and RPBE has no dispersion, so it binds large fragments too weakly. A star marks what is adsorbed. Each fragment is alone in its cell on a clean face, where a film that grows is crowded and rough. Energies are electronic, with no zero-point energy unless they say so. The slab is Al72Ni54, with its lowest 72 atoms held, in a cell of 1.49 nm² by 27.5 Å, with a dipole correction. Its k-mesh is 2×2 shifted for structures and 3×3 shifted for energies, which are extrapolated from a Gaussian smearing of 0.2 eV. Each energy had a search for lower electronic states. rev-vdW-DF2's also tested for a magnet, and the other methods have spin only where it found one. Wavenumbers are with the slab held still, so by the reduced mass the stretch of a bond to one of its atoms is too low, by up to about half where that atom is much the lighter. Reactants and products are each at their lowest found, and apart, from runs that aren't among those timed here. For a metal complex that any cycle doses, a whole silane, H2, O2, O3 and N2O, that is only among the forms in which it lands from the gas. Atoms count as bonded within 1.22 times the sum of their covalent radii plus 0.1 Å, and hollows of different stacking aren't told apart.", "search": "The learned potential PET-MAD began 54 scans and 120 guesses with the bonds half made, and refined the lowest, which it also tried at 72 other places. Another learned potential climbed from 32 copies of the lowest tops. DFT tried 4 of the lowest paths, and a lower one may exist. Moves between sites and conformers are taken to be faster than the step. One calculator jumped between all these structures, which is the likely cause of any warning on its trajectory's energy. This is a second and harder search, whose top is given in place of the first one's.", "known_errors": ["Against 15 barriers of small molecules on Ru, Rh, Ir and NiAl, derived from measurements (three are those of functionals that match molecular beams, one of them RPBE), the mean absolute error was 0.41 eV (46% of the mean size) in rev-vdW-DF2, 0.50 (55%) in r²SCAN+rVV10, 0.35 (39%) in optB88-vdW and 0.16 (18%) in RPBE. On average rev-vdW-DF2 put the 7 from the gas 0.56 eV (77%) too low, the 5 splittings on the surface 0.29 eV (31%) too low and the 3 recombinations 0.28 eV (22%) too high. In rev-vdW-DF2, 29 differences between them of over 0.2 eV (0.87 on average) were 58% off, and 86% had the right sign. So rev-vdW-DF2 missed our pass mark (0.2 eV and 25%, with differences under 50% off and 85% right in sign). RPBE met it. Trends between faces are barely tested. No measured case had a halogen, a precursor or a large ligand, or was on Mo or a silicide.", "In all 26 whole reactions that were checked against tabulated enthalpies (of metal halides, carbonyls and RuO₄), all four methods put the way from the gaseous precursor to the film too far uphill, by a mean 1.6 to 1.9 eV a molecule (47% to 57% of the mean size). Their spread doesn't show this error, and how it's shared among the steps is unknown.", "A random 162 steps were searched again on PET-MAD alone, about three times as hard and from another seed. In rev-vdW-DF2 its top was over 0.1 eV lower (about 14% of a typical barrier) in 24, and that much higher in 11. Only 10 of the lower ones were converged saddles that lead to the products, and those were at most 0.5 eV lower.", "As a test of the program alone, VASP made r²SCAN+rVV10 single points on the same structures for 1099 steps of smaller fragments without spin. Its barriers differed from our DFT code's by a mean 0.004 eV (0.6% of their mean size), and by at most 0.03."], "outcome": "The top is a saddle that was converged on DFT's forces, with a negative curvature along its mode. DFT relaxations from its two sides gave the structures before and after it. Those could stop at 0.05 eV/Å, so either may be a shelf and no true minimum.", "top_above_the_reactants_eV": {"rev-vdW-DF2": 0.64, "r²SCAN+rVV10": 0.69, "optB88-vdW": 0.57, "RPBE": 0.67, "range": "0.12 eV, 19% of their mean size (0.12 eV without RPBE)"}, "reaction_energy_eV": {"rev-vdW-DF2": -0.19, "r²SCAN+rVV10": -0.32, "optB88-vdW": -0.18, "RPBE": -0.21, "range": "0.14 eV, 62% of their mean size (0.14 eV without RPBE)", "signs": "agree"}, "rates": {"about": "By transition-state theory, at kT/h over the highest in free energy of the top and the two sides, with no tunnelling, diffusion or count of equivalent paths. Where two fragments meet, a constant is per site, and is to be multiplied by both coverages. The adsorbate's atoms vibrate harmonically on a rigid slab, with imaginary modes and those under 50 cm⁻¹ raised to that, which understates the entropy of what is loosely bound.", "°C": [200, 300, 400], "forward": {"rev-vdW-DF2_zero_point_change_to_the_top_eV": -0.09, "rev-vdW-DF2_prefactor_over_the_top_at_300_°C_per_s": "1.7e+14", "log10_rate_constant_per_s": {"rev-vdW-DF2": [8.3, 9.4, 10.2], "r²SCAN+rVV10": [7.7, 9.0, 9.8], "optB88-vdW": [9.0, 10.0, 10.7], "RPBE": [8.0, 9.2, 10.0], "range": [1.3, 1.0, 0.9], "range_without_RPBE": [1.3, 1.0, 0.9]}}, "backward": {"rev-vdW-DF2_zero_point_change_to_the_top_eV": -0.08, "rev-vdW-DF2_prefactor_over_the_top_at_300_°C_per_s": "1.4e+14", "log10_rate_constant_per_s": {"rev-vdW-DF2": [6.1, 7.5, 8.6], "r²SCAN+rVV10": [4.2, 6.0, 7.3], "optB88-vdW": [6.9, 8.2, 9.2], "RPBE": [5.6, 7.2, 8.3], "range": [2.7, 2.2, 1.9], "range_without_RPBE": [2.7, 2.2, 1.9]}}}, "in_rev-vdW-DF2": {"apart": {"Ni(tmeda)Cl*": "Ni to 4 Al and 1 Ni; N to 1 Al; Cl to 1 Al", "AlH(CH3)2Cl*": "Al to 3 Al; C to 1 Al; Cl to 1 Al; H to 1 Al", "Al(CH3)2Cl*": "Al to 2 Al; C to 1 Al; Cl to 1 Al", "NiH(tmeda)Cl*": "Ni to 4 Al and 1 Ni; N to 1 Al; Cl to 1 Al; H to 1 Al"}, "along_the_path": {"before": {"eV_against_the_top_on_the_structures_mesh": -0.44, "parting_Al27–H37_Å": 1.7, "forming_Ni1–H37_Å": 4.58, "bonded": "Ni to 4 Al and 1 Ni; N to 1 Al; Cl to 1 Al (×2); H to 1 Al"}, "top": {"eV_against_the_top_on_the_structures_mesh": 0.0, "parting_Al27–H37_Å": 2.01, "forming_Ni1–H37_Å": 3.42, "bonded": "Ni to 4 Al and 1 Ni; N to 1 Al; Cl to 1 Al (×2); Al to 1 Al; H to 1 Al"}, "after": {"eV_against_the_top_on_the_structures_mesh": -0.69, "parting_Al27–H37_Å": 3.72, "forming_Ni1–H37_Å": 1.69, "bonded": "Ni to 4 Al and 1 Ni; N to 1 Al; Cl to 1 Al (×2); Al to 1 Al; H to 1 Al"}}, "at_the_top": {"bonds_to_the_slab_Å": {"Ni1–Al(s)": [2.33, 2.44, 2.45, 2.54], "Ni1–Ni(s)": [2.73], "N17–Al(s)": [2.22], "Cl26–Al(s)": [2.27], "Al27–Al(s)": [2.7], "Cl36–Al(s)": [2.31], "H37–Al(s)": [1.84]}, "own_bonds_Å": {"Ni1–N6": 2.09, "C2–N6": 1.49, "N6–C7": 1.48, "N6–C11": 1.49, "C11–C14": 1.53, "C14–N17": 1.5, "N17–C18": 1.49, "N17–C22": 1.49, "Ni1–Cl26": 2.45, "Al27–C28": 1.98, "Al27–C32": 1.98, "Al27–Cl36": 2.51, "Al27–H37": 2.01}, "bader_charge_e": -3.2, "bader_charges_e": {"Ni1": -1.0, "C2": 0.28, "N6": -0.92, "C7": 0.29, "C11": 0.29, "C14": 0.26, "N17": -1.09, "C18": 0.27, "C22": 0.27, "Cl26": -0.78, "Al27": 2.09, "C28": -0.7, "C32": -0.68, "Cl36": -0.89}, "work_function_eV": {"clean": 4.24, "with_it": 3.37}, "d_band_centre_of_the_bonded_atoms_when_clean_eV": -1.97, "largest_move_of_a_slab_atom_Å": 0.19, "wavenumbers_cm-1": "404i 76i 44 49 55 59 70 73 80 86 115 120 128 138 139 145 150 154 161 171 185 202 219 223 227 242 257 261 262 290 304 315 321 333 350 443 454 471 496 517 552 569 591 645 652 665 693 783 804 845 950 969 988 1001 1052 1057 1074 1079 1085 1115 1131 1161 1166 1168 1172 1208 1221 1264 1291 1335 1374 1382 1384 1389 1390 1392 1398 1406 1412 1413 1420 1423 1426 1435 1438 1444 1447 1452 1461 2859 2881 2890 2895 2903 2906 2913 2914 2919 2945 2969 2976 2989 2989 2990 2996 2999 3000 3016 3026 3041 3065", "structure_Å": "Ni1 0.00 0.00 1.36; C2 -0.88 1.55 3.62; H3 -1.30 1.67 4.64; H4 -1.46 2.16 2.91; H5 0.17 1.87 3.61; N6 -0.95 0.12 3.21; C7 -0.25 -0.70 4.23; H8 -0.17 -1.74 3.90; H9 0.75 -0.30 4.38; H10 -0.80 -0.66 5.19; C11 -2.39 -0.26 3.17; H12 -2.87 0.33 2.36; H13 -2.86 0.07 4.13; C14 -2.60 -1.76 2.98; H15 -2.51 -2.26 3.96; H16 -1.82 -2.16 2.32; N17 -3.93 -2.15 2.40; C18 -4.17 -3.55 2.83; H19 -3.37 -4.20 2.46; H20 -5.13 -3.90 2.43; H21 -4.21 -3.59 3.93; C22 -5.03 -1.32 2.97; H23 -5.01 -1.39 4.08; H24 -4.93 -0.28 2.66; H25 -5.99 -1.71 2.60; Cl26 2.27 0.12 2.28; Al27 2.32 -4.31 2.69; C28 0.86 -5.27 3.62; H29 0.46 -4.64 4.44; H30 0.01 -5.53 2.97; H31 1.22 -6.20 4.08; C32 3.41 -3.03 3.72; H33 2.79 -2.26 4.19; H34 3.95 -3.57 4.52; H35 4.16 -2.51 3.11; Cl36 4.09 -6.06 2.38; H37 1.25 -3.19 1.41; Ni(s) 0.17 -0.04 -1.37; Al(s) 2.16 -0.04 0.02; Al(s) -1.86 0.02 -0.05; Al(s) 0.12 -2.11 0.10; Al(s) 0.09 2.04 0.01; Al(s) -3.92 -2.08 0.17; Al(s) 2.10 -4.02 0.01; Al(s) 4.14 -6.10 0.07"}}, "notes": ["Whatever has over nine atoms other than H is in a wider cell than the rest. Each energy is taken against its own cell's clean slab."], "run_times": ["a search for a fragment's poses with the learned potential PET-MAD (152 atoms): 5,891 s on 16 vCPUs (AMD EPYC 9755).", "a search for a step's saddles with the learned potential PET-MAD (163 atoms): 9,751 s on 16 vCPUs (AMD EPYC 9755).", "rev-vdW-DF2 search for a saddle and its ends in our DFT code, with the learned potential PET-MAD choosing the steps, 2 runs (163 atoms): 1,702 to 4,232 s each on 16 vCPUs (AMD EPYC 9755).", "rev-vdW-DF2 relaxation of a slab in our DFT code (126 atoms): 69 s on 16 vCPUs (Intel Xeon).", "rev-vdW-DF2 single point on a slab in our DFT code, with a search for lower electronic states, 3 runs (126 to 163 atoms): 41 to 1,382 s each on 16 vCPUs (AMD EPYC, AMD EPYC 9755).", "r²SCAN+rVV10 single point on a slab in our DFT code, with a search for lower electronic states, 2 runs (126 to 163 atoms): 311 to 616 s each on 16 vCPUs (AMD EPYC 9755, Intel Xeon).", "optB88-vdW single point on a slab in our DFT code, with a search for lower electronic states, 2 runs (126 to 163 atoms): 178 to 259 s each on 16 vCPUs (AMD EPYC 9755, Intel Xeon).", "RPBE single point on a slab in our DFT code, with a search for lower electronic states, 2 runs (126 to 163 atoms): 168 to 196 s each on 16 vCPUs (AMD EPYC 9755, Intel Xeon).", "searches for saddles and their ends with a learned potential, and not DFT (163 atoms): 25 s on one shared H100.", "rev-vdW-DF2 force constants of an adsorbate by finite differences in our DFT code, 7 runs (163 atoms): 1,251 to 2,277 s each on 16 vCPUs (AMD EPYC 9755, Intel Xeon 6975P-C)."]}